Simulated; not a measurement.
{"material": "amorphous SiO₂/largely crystalline HfO₂ with an oxide layer of 50% Dy and 50% W", "family": "dipole layers between amorphous silica and largely crystalline hafnia", "design": {"dopant": "Dy", "codopant": "W", "share": 50}, "added_cations_1e14_per_cm2": {"Dy": 3.63, "W": 3.63}, "method": "Learned potentials made this structure. NEP89 quenched the two films, and PET-MAD relaxed them, and then, with every mass set to 25 u, melted the middle of the stack at 5000 K, held it at 3200 K for 4.5 ps, cooled it to 1400 K in 9 ps and then to 100 K, and relaxed it. r²SCAN in our DFT code at 500 eV (PAW, Γ point, dipole correction) then relaxed it for up to 12 steps, towards 0.12 eV/Å. Atoms tagged 0 stayed where the potentials put them, and those tagged 2 moved as one body. The undoped stacks' and crystalline oxides' values were calculated beforehand in our DFT code, with the same PAW files. A threshold shift is the vacuum step of a blank, which is the same stack with a layer of HfO₂, less this stack's. The learned potential is poor for open 4f shells, so it melted Y in place of Dy, and only the DFT relaxation tells the two apart. There Dy is trivalent, with its 4f electrons held in the core, so their levels are left out of the gap.", "check_against_measurements": "This method missed its check: for six elements, differences between mean shifts were 0.32 V off, where 0.25 was allowed and predicting no change gives 0.44. That supports a large change's direction, and not its size. The other quantities are unchecked. Measured with Dy alone, in other stacks: about −0.25 V from a 1 nm cap, of which an unknown share reached the interface (Van Elshocht et al., Journal of Vacuum Science and Technology B 27, 209, 2009). No measured shift was compared for W.", "limits": "There is no silicon channel, gate metal or fixed charge, and the layer was put at the interface by hand. The potentials have no explicit long-range electrostatics. PET-MAD's energies favour large dipoles more than r²SCAN's do, so it probably exaggerates differences between layers. The slab's free faces can set its gap. The melt's height is fixed by an assumed volume for each oxide, which the added thickness mostly repeats.", "note": "This is one small glass. Its step scatters from glass to glass by 0.6 to 1.2 V, depending on the layer, so only the mean of many is a prediction. A state's shares are as our DFT code divides it among the atoms, and another division would give other shares.", "caution": "Some of these results are doubtful; see the notes after them.", "zero_of_the_shifts": "The blank only adds HfO₂ to HfO₂, which should shift nothing, yet its vacuum step lies 0.26 ± 0.05 V from that of the stack with no layer, for an unknown cause. So the zero of these shifts is unsure by about that much, and those from the blank were mostly more negative than the measured ones.", "threshold_shift_of_all_cells_V": {"mean": -0.297, "standard_error": 0.073, "cells": 128, "mean_from_the_stack_with_no_layer": -0.032}, "r2SCAN": {"vacuum_step_hafnia_less_silica_eV": -1.457, "slab_gap_eV": 3.199, "highest_filled_state_shares": {"O": 0.93, "Si": 0.0, "Hf": 0.07, "Dy": 0.0, "W": 0.0}, "lowest_empty_state_shares": {"O": 0.37, "Si": 0.0, "Hf": 0.06, "Dy": 0.01, "W": 0.55}, "threshold_shift_V": -0.127, "largest_force_left_eV_per_angstrom": 0.119, "dopants": {"Dy": {"effective_coordination_number": 5.31, "oxygen_bond_angstrom": 2.261, "share_of_its_oxygens_on_Si": 0.11, "share_of_its_oxygens_on_Hf": 0.63}, "W": {"effective_coordination_number": 4.63, "oxygen_bond_angstrom": 1.837, "share_of_its_oxygens_on_Si": 0.0, "share_of_its_oxygens_on_Hf": 0.74}}, "Si_O_Si_bridges": 46, "oxygens_on_one_Si": 4, "O_O_bonds": 0}, "structure_from_the_learned_potentials": {"cell_angstrom": [10.5, 10.5, 30.0], "elements": "O O Si O O O O Si O O O Si O O O Si O Si Si O O O O O O O Si O Si Si O O O Si O O Si O Si O Si O O O O Si O O Si O Si O O O O Si O O Si O O Si Si O O Si Si O Si Si O O O Hf O Hf O Hf Hf Hf Hf Hf O O O O O Hf O O O O O O O Hf O Hf O Hf O Hf O O Hf O Hf O Hf O O O Hf O O O O Hf O O O O O Hf O Hf Hf O O O Hf O Hf O O O O Hf O Hf O O O O O O Dy Dy O O O O Dy W O O O O Dy O W O O O O W W O O O", "tags": "01110110011110011111010011011001010100000110011000001100011110110000110111122212122222121112121122212221112212111122212212121121121111112222212111111111111111111111111111", "positions_angstrom": [[8.967, 6.445, 8.257], [9.883, 10.479, 12.975], [2.174, 2.899, 11.71], [5.027, 6.779, 9.809], [9.405, 0.626, 8.143], [7.768, 7.455, 10.38], [9.26, 4.924, 10.376], [9.169, 3.607, 6.388], [5.308, 5.463, 5.429], [7.361, 0.681, 12.75], [9.403, 6.522, 18.647], [7.504, 7.363, 11.966], [3.408, 7.774, 11.638], [7.286, 8.563, 8.021], [1.901, 3.538, 7.67], [0.651, 0.37, 12.07], [8.273, 0.733, 10.38], [2.028, 4.355, 9.057], [9.497, 0.016, 9.608], [2.765, 9.513, 9.754], [4.008, 9.13, 7.51], [3.617, 4.713, 9.217], [6.119, 5.39, 7.862], [0.86, 5.498, 8.93], [4.457, 10.28, 11.543], [8.109, 3.108, 11.818], [3.455, 10.267, 8.505], [5.044, 7.44, 19.056], [3.126, 9.328, 11.319], [6.698, 5.622, 6.31], [3.082, 10.198, 5.348], [0.304, 0.356, 10.483], [2.336, 0.606, 7.681], [8.36, 10.083, 13.429], [7.866, 4.524, 5.963], [1.152, 1.869, 12.424], [9.377, 0.523, 6.516], [7.292, 7.122, 5.954], [1.704, 3.716, 6.067], [3.676, 7.601, 5.214], [1.979, 0.696, 6.086], [1.928, 9.869, 12.262], [5.908, 7.543, 12.214], [3.804, 6.419, 7.394], [4.608, 0.813, 9.028], [4.069, 4.509, 13.272], [6.021, 1.932, 10.896], [8.884, 2.026, 6.064], [8.414, 7.812, 8.931], [9.402, 3.874, 7.973], [4.685, 5.792, 8.585], [0.396, 0.261, 5.939], [1.541, 3.56, 10.378], [2.586, 3.966, 12.85], [2.661, 4.949, 5.504], [9.754, 5.168, 8.878], [0.123, 4.007, 5.706], [9.991, 4.525, 12.99], [7.497, 1.654, 11.468], [5.237, 5.23, 19.833], [8.18, 8.549, 12.842], [7.172, 8.71, 6.387], [8.849, 4.571, 11.888], [3.452, 2.101, 11.128], [8.358, 9.813, 6.018], [4.127, 9.036, 5.893], [3.829, 6.07, 5.811], [2.122, 2.226, 5.51], [4.704, 6.832, 11.399], [4.655, 1.162, 10.644], [5.762, 9.239, 5.721], [9.534, 8.907, 9.345], [9.217, 3.108, 19.229], [6.714, 10.364, 16.533], [2.002, 2.965, 19.036], [3.883, 9.382, 23.251], [0.382, 5.5, 24.731], [2.13, 1.545, 24.354], [5.671, 7.232, 20.982], [7.379, 4.138, 23.261], [6.015, 10.49, 20.324], [2.132, 6.797, 24.359], [9.122, 5.548, 22.78], [7.384, 7.945, 24.786], [9.119, 0.297, 22.768], [0.381, 7.943, 24.782], [4.961, 1.724, 19.466], [0.381, 4.134, 23.256], [7.193, 9.056, 21.138], [0.261, 6.253, 20.725], [7.511, 3.822, 21.25], [5.634, 8.267, 22.97], [3.115, 8.48, 14.608], [2.13, 5.547, 22.776], [0.436, 3.514, 21.176], [9.146, 7.54, 20.664], [7.379, 2.692, 24.784], [7.381, 9.383, 23.251], [9.128, 3.021, 22.968], [9.078, 2.225, 21.002], [9.13, 8.267, 22.967], [0.38, 9.382, 23.253], [7.376, 0.25, 24.726], [2.579, 0.56, 19.558], [4.35, 7.358, 15.488], [0.45, 8.861, 21.21], [9.127, 1.547, 24.354], [5.63, 3.021, 22.97], [5.761, 3.334, 20.413], [5.633, 5.549, 22.778], [2.047, 8.46, 19.361], [5.372, 5.856, 16.834], [3.47, 1.803, 18.073], [7.303, 1.463, 20.592], [3.883, 0.248, 24.724], [2.133, 3.018, 22.965], [0.382, 2.691, 24.777], [0.594, 9.948, 19.272], [5.628, 0.298, 22.766], [3.882, 7.942, 24.782], [6.762, 3.59, 18.446], [2.132, 8.268, 22.967], [9.88, 4.126, 17.168], [5.633, 6.796, 24.364], [5.4, 9.124, 15.649], [1.966, 7.242, 20.971], [5.629, 1.543, 24.354], [3.797, 6.878, 21.492], [2.544, 5.79, 19.15], [0.373, 0.25, 24.724], [3.808, 9.058, 18.624], [5.258, 1.444, 16.349], [2.035, 2.169, 20.844], [3.44, 7.371, 17.283], [0.337, 0.911, 17.634], [0.168, 1.033, 20.522], [7.378, 5.501, 24.742], [9.13, 6.798, 24.363], [3.878, 2.69, 24.784], [3.881, 4.134, 23.258], [2.128, 0.295, 22.771], [3.818, 3.323, 21.221], [3.881, 5.5, 24.733], [4.064, 3.942, 17.779], [4.402, 9.34, 20.775], [10.176, 2.488, 15.157], [9.486, 4.702, 15.025], [0.461, 4.657, 19.149], [1.327, 0.167, 14.977], [9.542, 6.759, 15.905], [0.346, 8.821, 17.311], [4.56, 5.334, 11.957], [5.37, 3.726, 15.877], [9.38, 7.819, 17.349], [7.819, 8.65, 17.108], [8.024, 10.24, 14.988], [4.083, 5.539, 14.551], [7.624, 3.879, 15.934], [3.625, 10.462, 15.042], [5.791, 9.938, 18.432], [8.262, 3.147, 17.588], [9.292, 9.002, 19.275], [7.892, 5.834, 12.426], [7.502, 6.538, 20.757], [3.236, 10.393, 17.208], [0.848, 1.489, 16.014], [4.235, 5.755, 18.337], [8.066, 1.416, 17.278], [4.964, 3.288, 13.808], [2.45, 2.324, 16.208]]}, "structure_after_r2SCAN": {"cell_angstrom": [10.5, 10.5, 30.0], "elements": "O O Si O O O O Si O O O Si O O O Si O Si Si O O O O O O O Si O Si Si O O O Si O O Si O Si O Si O O O O Si O O Si O Si O O O O Si O O Si O O Si Si O O Si Si O Si Si O O O Hf O Hf O Hf Hf Hf Hf Hf O O O O O Hf O O O O O O O Hf O Hf O Hf O Hf O O Hf O Hf O Hf O O O Hf O O O O Hf O O O O O Hf O Hf Hf O O O Hf O Hf O O O O Hf O Hf O O O O O O Dy Dy O O O O Dy W O O O O Dy O W O O O O W W O O O", "tags": "01110110011110011111010011011001010100000110011000001100011110110000110111122212122222121112121122212221112212111122212212121121121111112222212111111111111111111111111111", "positions_angstrom": [[8.967, 6.445, 8.257], [10.033, 10.358, 12.794], [2.291, 2.855, 11.722], [5.091, 6.728, 9.83], [9.405, 0.626, 8.143], [7.776, 7.431, 10.375], [9.253, 4.85, 10.353], [9.169, 3.607, 6.388], [5.308, 5.463, 5.429], [7.482, 0.554, 12.817], [10.154, 6.243, 18.574], [7.579, 7.25, 11.96], [3.495, 7.671, 11.626], [7.286, 8.563, 8.021], [1.901, 3.538, 7.67], [0.799, 0.297, 11.934], [8.387, 0.621, 10.452], [2.034, 4.356, 9.062], [9.581, -0.019, 9.582], [2.834, 9.442, 9.739], [4.008, 9.13, 7.51], [3.619, 4.72, 9.207], [6.119, 5.39, 7.862], [0.86, 5.498, 8.93], [4.535, 10.198, 11.521], [8.194, 2.998, 11.861], [3.455, 10.267, 8.505], [5.846, 7.128, 18.927], [3.221, 9.22, 11.293], [6.698, 5.622, 6.31], [3.082, 10.198, 5.348], [0.447, 0.339, 10.349], [2.336, 0.606, 7.681], [8.576, 9.951, 13.353], [7.866, 4.524, 5.963], [1.268, 1.782, 12.35], [9.377, 0.523, 6.516], [7.292, 7.122, 5.954], [1.704, 3.716, 6.067], [3.676, 7.601, 5.214], [1.979, 0.696, 6.086], [1.991, 9.737, 12.179], [5.984, 7.385, 12.29], [3.804, 6.419, 7.394], [4.608, 0.813, 9.028], [4.289, 4.349, 13.289], [6.131, 1.788, 10.922], [8.884, 2.026, 6.064], [8.414, 7.812, 8.931], [9.402, 3.874, 7.973], [4.685, 5.792, 8.585], [0.396, 0.261, 5.939], [1.642, 3.579, 10.429], [2.769, 3.796, 12.962], [2.661, 4.949, 5.504], [9.754, 5.168, 8.878], [0.123, 4.007, 5.706], [10.15, 4.404, 12.873], [7.594, 1.538, 11.524], [6.014, 4.925, 19.685], [8.28, 8.428, 12.822], [7.172, 8.71, 6.387], [8.922, 4.469, 11.877], [3.58, 2.08, 11.139], [8.358, 9.813, 6.018], [4.127, 9.036, 5.893], [3.829, 6.07, 5.811], [2.122, 2.226, 5.51], [4.779, 6.711, 11.422], [4.734, 1.094, 10.644], [5.762, 9.239, 5.721], [9.57, 8.874, 9.327], [10.028, 2.746, 19.133], [7.408, 10.101, 16.557], [2.809, 2.658, 18.954], [4.696, 8.971, 23.166], [1.194, 5.09, 24.646], [2.943, 1.135, 24.27], [6.457, 6.875, 20.872], [8.191, 3.727, 23.176], [6.78, 10.17, 20.34], [2.944, 6.387, 24.274], [9.934, 5.138, 22.695], [8.196, 7.535, 24.701], [9.932, -0.113, 22.683], [1.194, 7.533, 24.697], [5.79, 1.435, 19.384], [1.194, 3.724, 23.172], [7.982, 8.704, 21.047], [1.069, 5.897, 20.634], [8.318, 3.447, 21.158], [6.447, 7.857, 22.886], [3.821, 8.361, 14.468], [2.943, 5.136, 22.691], [1.24, 3.168, 21.091], [9.943, 7.195, 20.561], [8.191, 2.282, 24.699], [8.193, 8.973, 23.167], [9.94, 2.611, 22.883], [9.889, 1.866, 20.904], [9.943, 7.857, 22.882], [1.193, 8.972, 23.168], [8.188, -0.16, 24.641], [3.43, 0.243, 19.497], [4.974, 7.165, 15.339], [1.245, 8.489, 21.129], [9.939, 1.137, 24.269], [6.442, 2.611, 22.885], [6.559, 3.055, 20.302], [6.445, 5.139, 22.693], [2.859, 8.148, 19.302], [6.079, 5.569, 16.618], [4.294, 1.519, 17.998], [8.143, 1.07, 20.529], [4.695, -0.163, 24.64], [2.945, 2.608, 22.88], [1.194, 2.28, 24.692], [1.394, 9.611, 19.191], [6.441, -0.112, 22.681], [4.694, 7.532, 24.697], [7.575, 3.33, 18.383], [2.944, 7.858, 22.882], [10.623, 3.882, 17.125], [6.445, 6.386, 24.279], [6.092, 8.89, 15.622], [2.772, 6.889, 20.877], [6.442, 1.133, 24.27], [4.598, 6.473, 21.386], [3.336, 5.472, 18.984], [1.186, -0.16, 24.639], [4.6, 8.764, 18.545], [5.977, 1.221, 16.31], [2.839, 1.833, 20.751], [4.202, 7.131, 17.182], [1.137, 0.602, 17.582], [0.999, 0.685, 20.449], [8.19, 5.09, 24.657], [9.942, 6.388, 24.278], [4.69, 2.28, 24.699], [4.694, 3.724, 23.173], [2.941, -0.115, 22.687], [4.628, 3.001, 21.134], [4.694, 5.09, 24.648], [4.873, 3.641, 17.647], [5.183, 8.954, 20.751], [10.933, 2.244, 15.134], [10.258, 4.422, 14.962], [1.237, 4.31, 19.073], [2.063, -0.086, 14.888], [10.266, 6.475, 15.835], [1.147, 8.5, 17.229], [4.636, 5.191, 11.925], [6.094, 3.444, 15.719], [10.15, 7.546, 17.273], [8.623, 8.441, 17.022], [8.538, 10.103, 14.928], [4.365, 5.392, 14.531], [8.386, 3.56, 15.831], [4.395, 10.314, 14.992], [6.547, 9.637, 18.435], [9.041, 2.854, 17.505], [10.095, 8.699, 19.196], [7.975, 5.73, 12.404], [8.302, 6.188, 20.72], [4.021, 10.11, 17.14], [1.61, 1.211, 15.961], [5.015, 5.475, 18.185], [8.823, 1.116, 17.236], [5.273, 3.154, 13.738], [3.227, 2.019, 16.129]]}, "notes_on_the_results": {"known_limit": "Where our DFT code holds a lanthanide's 4f shell in the core, it uses pslibrary's PAW files with an added f projector. That projector was set by agreement with VASP, so a repeat in VASP isn't wholly independent. "}, "run_times": ["melt and quench of 2 cells with the learned potential PET-MAD, 64 runs (170 atoms): 2,054 to 5,430 s each on 4 vCPUs (AMD EPYC, Intel Xeon).", "r²SCAN relaxation in our DFT code, 128 runs (170 atoms): 115 to 960 s each on 16 vCPUs (AMD EPYC, Intel Xeon).", "HSE06 single point in our DFT code, 4 runs (170 atoms): 704 to 1,156 s each on 16 vCPUs (AMD EPYC, Intel Xeon)."]}